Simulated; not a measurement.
{"formula": "Ti3Fe8Si", "space_group": "R3m", "property": "magnetic ground state among collinear orders", "method": {"name": "r²SCAN", "program": "dft", "known_error": "On metals of V to Ni other than oxides and halides in our tests, it told rightly whether a magnet has a net moment or is an antiferromagnet in 82 of 96, made strong magnets' net moments 14% too large on average, and gave moments to 13 of 22 that have no magnetic order. Its competing phases and elements may have used any of our builds. Put on one zero, their energies agreed within 0.13 meV per atom in nine of ten, but about one magnetic run in fifty ended in another state."}, "notes": ["The moments are spins alone, and a site's is that within a sphere whose radius is about 0.4 of its atom's shortest bond.", "A label such as Ti1 counts that element's sites, in the structure's order.", "Moments that are too large can reverse the polarisation's sign, as they do in iron.", "r²SCAN puts the magnetic metals Cr, Fe and Co too low in energy beside many of their compounds, so one that has been made can seem unstable, most of all where that element is among its competing phases.", "In our tests r²SCAN made most magnetic metals' net moments too large, a few by over half. A weak moment can be several times too large, and even a large one may not be real."], "caution": "Some of these results are doubtful; see the notes after them.", "structure": {"cell": {"a": 4.789, "c": 23.46}, "sites": [["Ti", "3a", 0, 0, 0], ["Ti", "3a", 0, 0, 0.1277], ["Ti", "3a", 0, 0, 0.506], ["Fe", "3a", 0, 0, 0.3145], ["Fe", "3a", 0, 0, 0.8147], ["Fe", "9b", 0.1672, 0.8328, 0.3975], ["Fe", "9b", 0.1669, 0.8331, 0.8986], ["Si", "3a", 0, 0, 0.6285]], "relaxed_in": "r²SCAN", "starting_structure": "a guess, made by putting other elements into a known structure and scaling its cell"}, "values": {"magnetic_order": "ferrimagnetic", "kind_of_order_is_decided_in_this_method": true, "net_moment_μB_per_formula_unit": 15.0, "magnetisation_T": 1.13, "site_moments_μB": {"Ti1": -1.08, "Ti2": -1.07, "Ti3": -0.95, "Fe1": 2.44, "Fe2": 2.51, "Fe3": 2.5, "Fe4": 2.48}, "spin_polarisation_at_fermi_level_percent": -4, "list_of_orders": [{"order": "the ground state's order (spins opposed in none of the Fe1–Fe4 pairs at 2.38 Å, none of the Fe1–Fe3 pairs at 2.39 Å, none of the Fe2–Fe3 pairs at 2.40 Å, none of the Fe2–Fe4 pairs at 2.41 Å and all of the Fe4–Ti1 pairs at 2.75 Å)", "energy_meV_per_magnetic_atom": 0}, {"order": "spins opposed in all of the Fe1–Fe4 pairs at 2.38 Å, none of the Fe1–Fe3 pairs at 2.39 Å, none of the Fe2–Fe3 pairs at 2.40 Å, none of the Fe2–Fe4 pairs at 2.41 Å and none of the Fe4–Ti1 pairs at 2.75 Å (0.5 to 1.0 μB on Ti)", "energy_meV_per_magnetic_atom": 59}, {"order": "spins opposed in none of the Fe1–Fe4 pairs at 2.38 Å, all of the Fe1–Fe3 pairs at 2.39 Å, none of the Fe2–Fe3 pairs at 2.40 Å, none of the Fe2–Fe4 pairs at 2.41 Å and all of the Fe4–Ti1 pairs at 2.75 Å (0.2 to 1.0 μB on Ti)", "energy_meV_per_magnetic_atom": 83}]}, "ground_state": {"method": "r²SCAN", "program": "dft", "energy_above_hull_meV_per_atom": 126}, "notes_on_the_results": {"notes": ["By their coarse meshes of k-points, the list's energies can be several meV off.", "The polarisation is averaged over about 0.1 eV, and is negative since it favours the minority spin.", "This is the lowest state found from 51 collinear starts. The list's distances and energies, per Fe, are from rougher runs with fewer k-points, on the structure relaxed from parallel spins. Some spins of a parallel start turned over by themselves, so there is no relaxed parallel state to compare with. The list leaves out further states, from +103 up."]}}